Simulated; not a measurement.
{"formula": "BaSr3Sn4O12", "space_group": "Pm", "property": "spontaneous polarisation and its reversal", "method": {"name": "r²SCAN, by the Berry phase along a path from a relaxed non-polar structure, at 0 K", "program": "The DFT code, with our own scripts for that structure, the path, the branch and the barrier", "known_error": "In our tests on 22 ferroelectric phases, the polarisation at 0 K was typically 28% from the one measured at finite temperature and usually too high, by half or more in all five with barriers under 5 meV per atom. At worst it was 6.6 times the measured one in SrBi₂Ta₂O₉ and 3.5 times in Sn₂P₂S₆, or 1.9 and 2.3 times other published values, which we took up only after seeing those misses. No measurement tests the barrier or the field."}, "notes": ["The polarisation is the change from the reference, a non-polar structure halfway to the reversed crystal, on the one branch that the Berry phase follows over 6 points of a path from there to the crystal, which are interpolated and not relaxed. It is the charge that this route carries, and one that moves other atoms, or turns whole molecules, can give another size or the opposite sign.", "The components add as vectors along the cell's oblique axes, and so aren't projections.", "The reference was relaxed with its symmetry held, and is given with its own axes, origin and order of sites.", "The reference is the top of the path. Another route could be easier.", "The ideal field comes from the path's steepest slope of the energy against the polarisation, with the whole crystal turning over at once. Real crystals switch at far lower fields, by moving the walls between domains, if they don't break down first.", "References were sought only in the crystal's primitive cell. An antipolar order that needs a larger cell wasn't tried, and could lie far lower, even below the crystal.", "Where a cation has a lone pair, as Pb, Bi and Sn can, r²SCAN can greatly overstate the polar distortion, as it did in PbTiO₃ and Sn₂P₂S₆.", "The values leave out spin–orbit coupling.", "The remaining notes are on the crystal's structure and ground state.", "The gap of an oxide of Zn, Cd, In or tetravalent Sn in r²SCAN is often half the real one."], "values": {"spontaneous_polarisation_μC_per_cm2": 1.5, "switching_barrier_upper_bound_meV_per_atom": 8.5, "polar_well_depth_upper_bound_meV_per_atom": 8.5, "ideal_switching_field_upper_bound_MV_per_cm": 108, "its_components_along_the_axes_μC_per_cm2": {"a": -0.8, "c": -1.2}, "quanta_between_branches_μC_per_cm2": {"a": 34.2, "c": 34.2}, "shifts_along_the_polarisation_Å": {"Ba": -0.05, "Sr1": -0.07, "Sr2": 0.12, "Sr3": 0.08, "Sn1": 0.0, "Sn2": 0.01, "O1": -0.03, "O2": 0.18, "O3": -0.18, "O4": 0.1, "O5": 0.04, "O6": 0.11, "O7": -0.16, "O8": -0.02}, "reference_band_gap_eV": 2.21, "reference_energy_above_the_crystal_meV_per_atom": 8.5, "reference_structure": {"space_group": "Cmmm", "cell": {"a": 8.089, "b": 8.11, "c": 8.239}, "sites": [["Ba", "2a", 0, 0, 0], ["Sr", "2b", 0.5, 0, 0], ["Sr", "2c", 0.5, 0, 0.5], ["Sr", "2d", 0, 0, 0.5], ["Sn", "8m", 0.25, 0.25, 0.2517], ["O", "4e", 0.25, 0.25, 0], ["O", "4f", 0.25, 0.25, 0.5], ["O", "8n", 0, 0.2124, 0.2585], ["O", "8o", 0.2917, 0, 0.2492]]}}, "structure": {"cell": {"a": 5.768, "b": 8.126, "c": 5.757, "beta": 89.8}, "sites": [["Ba", "1a", 0.0054, 0, 0.0071], ["Sr", "1a", 0.4963, 0, 0.5182], ["Sr", "1b", -0.0022, 0.5, 0.9775], ["Sr", "1b", 0.5023, 0.5, 0.4823], ["Sn", "2c", 0.5017, 0.2524, 0.9992], ["Sn", "2c", 1.0019, 0.252, 0.4964], ["O", "1a", 0.544, 0, 0.9779], ["O", "1a", 0.9403, 0, 0.5023], ["O", "1b", 0.0625, 0.5, 0.4958], ["O", "1b", 0.4382, 0.5, 0.0192], ["O", "2c", 0.2341, 0.232, 0.7658], ["O", "2c", 0.2809, 0.2168, 0.2769], ["O", "2c", 0.7312, 0.2866, 0.7273], ["O", "2c", 0.7754, 0.2822, 0.2247]], "relaxed_in": "r²SCAN", "starting_structure": "a calculated one from the Materials Project"}, "ground_state": {"method": "r²SCAN", "program": "dft", "energy_above_hull_meV_per_atom": 10, "magnetic_order": "none"}, "notes_on_the_results": {"notes": ["The shifts of the crystal's sites run from the reference to the crystal, and are measured from the mean of the O atoms. The largest shift in any direction is 0.39 Å, of O.", "The path has a gap at every point that was calculated."]}, "run_times": {"this_property": ["r²SCAN relaxation (20 atoms, 32 k-points, 6 steps): 21 s on 4 vCPUs (AMD EPYC).", "r²SCAN single point (20 atoms, 150 k-points): 25 s on 4 vCPUs (AMD EPYC).", "r²SCAN single point with band energies (20 atoms, 32 k-points, bands at 58 k-points): 12 s on 16 vCPUs (AMD EPYC).", "r²SCAN single point with band energies (20 atoms, 32 k-points, bands at 4 k-points): 12 s on 4 vCPUs (AMD EPYC).", "r²SCAN single point with Berry-phase polarisation (20 atoms, 144 k-points): 26 s on 4 vCPUs (AMD EPYC).", "r²SCAN single point with Berry-phase polarisation, 5 runs (20 atoms, 144 k-points): 11 to 23 s each on 16 vCPUs (AMD EPYC), summing to 83 s.", "Together these used 31 vCPU-minutes."]}}